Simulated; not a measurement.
{"formula": "KW2O5(AsO4)", "space_group": "P2_12_12_1", "property": "Bader charges", "method": {"name": "r²SCAN, with Bader's analysis of the density", "program": "our DFT code", "known_error": "In our tests on over 100 crystals, our DFT code's and VASP's mean charges of an element differed by 0.01 e in the median, and by about 0.3 e at most, in perchlorates, where our DFT code's match a calculation with all the electrons."}, "notes": ["Sites are numbered by element in the order of the structure's list, and are given only where an element's atoms differ by 0.05 e or more.", "A Bader charge is not an oxidation state: in a salt it's usually smaller, and in an alloy it also counts how the atoms share the space.", "Our own script averages the atoms' charges, and gives any maximum of the density on a bond between two like atoms of a non-metal or metalloid to those atoms.", "The values leave out spin–orbit coupling.", "The remaining notes are on the crystal's structure and ground state.", "The gap in r²SCAN is typically 20 to 30% too narrow, by our tests."], "values": {"mean_charges_e": {"K": 0.91, "W": 3.15, "As": 2.88, "O": -1.12}, "charges_of_unlike_sites_e": {"O1": -0.92, "O2": -1.23, "O3": -1.21, "O4": -1.2, "O5": -1.13, "O6": -1.12, "O7": -1.12, "O8": -1.23, "O9": -0.93}, "mean_basin_volumes_Å3": {"K": 20.1, "W": 8.9, "As": 7.6, "O": 15.6}}, "structure": {"cell": {"a": 4.987, "b": 9.242, "c": 16.783}, "sites": [["K", "4a", 0.2253, 0.0491, 0.4084], ["W", "4a", 0.121, 0.0659, 0.6657], ["W", "4a", 0.1482, 0.6347, 0.4485], ["As", "4a", 0.1509, 0.2712, 0.2238], ["O", "4a", 0.0181, 0.7031, 0.8892], ["O", "4a", 0.0236, 0.2933, 0.1329], ["O", "4a", 0.0826, 0.8182, 0.2067], ["O", "4a", 0.0856, 0.6129, 0.7341], ["O", "4a", 0.1263, 0.2163, 0.9778], ["O", "4a", 0.1538, 0.4263, 0.8595], ["O", "4a", 0.1594, 0.016, 0.0903], ["O", "4a", 0.2356, 0.1008, 0.2465], ["O", "4a", 0.2485, 0.5029, 0.5142]], "relaxed_in": "r²SCAN", "starting_structure": "a measured one from the Crystallography Open Database"}, "ground_state": {"method": "r²SCAN", "program": "our DFT code", "energy_above_hull_meV_per_atom": 0, "magnetic_order": "none"}, "notes_on_the_results": {"notes": ["The basins leave out 4% of the cell, where the density is under 0.001 electrons per bohr³."]}, "run_times": {"this_property": ["Our DFT code, r²SCAN single point with Bader charges (52 atoms, 60 k-points): 62 s on 16 vCPUs (AMD EPYC)."]}}